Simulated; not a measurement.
{"formula": "Cu2HfTeSe2", "space_group": "C2/m", "property": "spin–orbit splittings at the band edges", "method": {"name": "r²SCAN with spin–orbit coupling", "program": "dft", "known_error": "In our tests on 11 semiconductors with no atom heavier than tellurium, r²SCAN's split-off energies were typically 5% under the measured ones (in Carrier and Wei, arXiv:cond-mat/0403409), while its gaps are usually too narrow, and its spin splittings have had only one test against measurement (Sakano et al., arXiv:1205.3005)."}, "notes": ["The bands, and so the gap, were made self-consistent with spin–orbit coupling, with no atom moved.", "The crystal has an inversion, which with time reversal keeps every level twofold, so no band's spins are split.", "Coordinates of k are in the reciprocal axes of the conventional cell.", "The remaining notes are on the crystal's structure and ground state.", "r²SCAN puts Cu's and Ag's filled d levels too high, so such a compound's gap is typically 0.6 to 1.1 eV too narrow, and can close."], "structure": {"cell": {"a": 19.393, "b": 3.924, "c": 6.969, "beta": 96.69}, "sites": [["Cu", "4i", 0.0446, 0, 0.1561], ["Cu", "4i", 0.2871, 0, 0.5626], ["Hf", "4i", 0.3504, 0, 0.9489], ["Te", "4i", 0.4193, 0, 0.6214], ["Se", "4i", 0.0871, 0, 0.8462], ["Se", "4i", 0.2468, 0, 0.2156]], "relaxed_in": "r²SCAN", "starting_structure": "a calculated one from the Open Quantum Materials Database"}, "values": {"r²SCAN_gap_without_the_coupling_eV": 0.3, "r²SCAN_gap_with_the_coupling_eV": 0.3, "valence_top_at": "zone-boundary point k = (1, 0, 0)", "conduction_bottom_at": "zone-boundary point k = (0, 0, 0.5)", "valence_spin_splitting_meV": 0, "valence_spin_splitting_coefficient_α_eV_Å": 0, "conduction_spin_splitting_meV": 0, "conduction_spin_splitting_coefficient_α_eV_Å": 0}, "ground_state": {"method": "r²SCAN", "program": "dft", "energy_above_hull_meV_per_atom": 70, "magnetic_order": "none"}, "notes_on_the_results": {"notes": ["Without the coupling, neither edge is a threefold level that lies clear of the other bands, so no split-off energy is given."]}, "run_times": {"this_property": ["r²SCAN+SOC single point with band energies (12 atoms, 60 k-points, with a search for the band edges over many further k-points): 35 s on 16 vCPUs (Intel Xeon)."]}}